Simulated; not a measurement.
{"material": "amorphous Ge₂₁In₁₅Te₆₄", "nominal_atomic_percent": {"Ge": 21.0, "In": 15.0, "Te": 64.0}, "how_its_cells_were_made": "A learned potential (a NEP) cooled 6 melts of about 100 atoms (starting temperature 1200 K) at 0.7 to 2.1 K/ps, under 0.3 GPa, and another, PET-MAD, annealed them. VASP, in r²SCAN+rVV10 without spin, then relaxed each glass's atoms and volume at 0 K. The melts were cooled under a load, which was chosen to bring six trial glasses near their measured densities. So fast a quench leaves more disorder than a real glass has, and the composition may really crystallise or unmix.", "cells": 6, "density": {"method": "The volume that VASP's r²SCAN+rVV10 gave after the learned potential's quench.", "known_error": "It was about 4% under the measured density in 32 chalcogenide glasses and films.", "g_per_cm3": 5.65}, "thermal_conductivity": {"method": "Calculated by the harmonic theory of Allen and Feldman, in r²SCAN+rVV10 without spin, by our plane-wave PAW DFT code. That relaxed each cell's atoms again at its volume, to 0.003 eV/Å, and found its force constants by perturbation theory, at 300 eV and Γ. They were interpolated to 4×4×4 wavevectors, with the long-ranged forces of the Born charges. Those forces are left out in cells 1, 3 and 4, where the filled and empty levels at that k-point, which may be a defect's, lie within 0.5 eV, and the levels there are smeared by 0.05 eV. A mode's diffusivity sums its couplings to the others by the heat flux, and we gave that sum's delta function a Gaussian's standard deviation of 0.27 to 0.3 meV, which is four spacings of the lower half of the modes. The modes have Bose–Einstein statistics, and the structure is frozen at every temperature. Anharmonicity, the long free paths of sound waves, any electrons' heat and a film's interfaces are left out.", "known_error": "It usually reads low, and it failed its check on changes. For about 35 chalcogenide glasses and films at room temperature, it gave a median of about 0.75 of the measured value, and 0.6 to 1.15 for eight in ten. Most bulk selenides read about 0.7, as did Ge₂Sb₂Te₅, the best-measured film, while one laboratory's films and two Te-rich glasses mostly read high. It followed the changes among bulk Ge–Ga–Se glasses, but among like tellurides it did worse than assuming none. Other temperatures are unchecked, and many such glasses soften or crystallise below 600 K.", "numerical_tests": "In tests on about ten chalcogenide cells, another k-point moved the value at 300 K by up to 4%, and the recommended 500 eV by about 1% at most. Leaving out the Born charges' forces lowered it by 2 to 6%. VASP's force constants, with our own sum, gave 7% more in one cell. Twice the atoms moved GeSe₂'s by −1 ± 3%.", "at_300_k_w_per_m_k": 0.138, "its_standard_error_over_the_cells": 0.002, "by_cell_at_300_k_w_per_m_k": {"1": 0.141, "2": 0.143, "3": 0.142, "4": 0.132, "5": 0.131, "6": 0.139}, "thermal_diffusivity_at_300_k_mm2_per_s": 0.115, "by_temperature_w_per_m_k": {"100 K": 0.13, "150 K": 0.134, "200 K": 0.136, "250 K": 0.137, "300 K": 0.138, "400 K": 0.138, "500 K": 0.139, "600 K": 0.139}}, "minimum_thermal_conductivity": {"method": "Cahill and Pohl's formula, for comparison, with the speeds of sound from Voigt's averages of VASP's r²SCAN+rVV10 elastic constants. For those a learned potential proposed how the ions follow a strain.", "known_error": "It reads high. For about 35 chalcogenides, the value at 300 K was a median 1.3 times the measured one, and 1.1 to 2.1 for eight in ten. Such cells' Young's moduli average about 14% under the measured ones, so the speeds are probably a little low.", "longitudinal_and_transverse_speeds_km_per_s": [2.45, 1.34], "at_300_k_w_per_m_k": 0.27, "at_high_temperature_w_per_m_k": 0.27}, "thermodynamics": {"method": "Our harmonic sums over the same r²SCAN+rVV10 modes of our DFT code, at constant volume.", "known_error": "They weren't checked against measurements. They leave out anharmonicity, expansion, the glass transition and the configurational entropy.", "heat_capacity_j_per_g_k": {"100 K": 0.177, "150 K": 0.197, "200 K": 0.206, "250 K": 0.21, "300 K": 0.213, "400 K": 0.215, "500 K": 0.216, "600 K": 0.217}, "vibrational_entropy_at_300_k_j_per_k_and_mole_of_atoms": 47.8, "zero_point_energy_mev_per_atom": 19.3}, "vibrations": {"method": "Our sums over the same harmonic r²SCAN+rVV10 modes and Allen–Feldman diffusivities of our DFT code, with the cells pooled. A participation ratio is 1 where all atoms share a mode's energy equally.", "known_error": "They weren't checked against measurements. In four cells of various glasses, VASP's wavenumbers agreed within about 5 cm⁻¹ (root mean square). So small a cell describes the lowest band poorly, and overstates a localised mode's participation ratio.", "columns": ["per cent of the modes", "their mean diffusivity in mm²/s", "per cent of the conductivity at 300 K", "their mean participation ratio at Γ", "per cent of the infrared intensity at Γ, by the Born charges of cells 2, 5 and 6"], "by_wavenumber_per_cm": {"0 to 20": [2.7, 0.496, 11.8, 0.35, 0.6], "20 to 40": [12.0, 0.266, 28.4, 0.48, 4.1], "40 to 60": [16.4, 0.188, 27.4, 0.49, 7.3], "60 to 80": [14.2, 0.128, 16.2, 0.44, 7.6], "80 to 100": [8.3, 0.068, 5.0, 0.28, 7.4], "100 to 120": [8.2, 0.046, 3.3, 0.21, 13.2], "120 to 140": [8.3, 0.036, 2.6, 0.21, 13.7], "140 to 160": [8.8, 0.032, 2.5, 0.18, 15.2], "160 to 180": [8.9, 0.025, 1.9, 0.14, 13.8], "180 to 200": [4.3, 0.011, 0.4, 0.07, 6.8], "200 to 220": [3.9, 0.008, 0.3, 0.05, 5.2], "220 to 240": [3.0, 0.005, 0.1, 0.04, 4.9], "240 to 260": [0.7, 0.0, 0.0, 0.02, 0.2], "260 to 280": [0.3, 0.0, 0.0, 0.02, 0.1]}}, "dielectric_response": {"method": "Perturbation theory in r²SCAN+rVV10 by our DFT code, on one shifted k-point, with the ions' part from the harmonic modes at Γ. One soft mode can dominate that part in a cell, so these are medians over cells 2, 5 and 6.", "known_error": "These weren't checked against measurements, and defect levels in a quenched cell's gap can inflate them. In 99 chalcogenide cells the electronic constant was a median 6% above that of a method in VASP, and the static one 9%. In cells 2, 5 and 6, the program warned that the k-points may be too few for this response.", "electronic_dielectric_constant": 15.9, "static_dielectric_constant": 30.4, "mean_born_charges_e": {"Ge": 2.2, "In": 3.13, "Te": -1.43}}, "notes_on_the_results": {"remarks": ["1 of the 6 melts showed Bragg peaks at first, and ended amorphous only when cooled again, faster."]}, "run_times": ["r²SCAN+rVV10 relaxation, perturbation theory and Allen–Feldman sums in our DFT code, 3 runs (98 to 105 atoms): 1,255 to 3,273 s each on 16 vCPUs (AMD EPYC).", "r²SCAN+rVV10 relaxation, perturbation theory with a field and Allen–Feldman sums in our DFT code, 3 runs (98 to 102 atoms): 1,122 to 2,412 s each on 16 vCPUs (AMD EPYC)."]}